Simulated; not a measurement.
{"formula": "Mn2RhIr9", "space_group": "P4/mmm", "property": "relaxed structure and formation energy", "method": {"name": "r²SCAN", "program": "dft", "known_error": "On magnetic metals in our tests, it missed measured formation enthalpies by 0.08 eV per atom and volumes by 2% on average. Its competing phases and elements may have used any of our builds. Put on one zero, their energies agreed within 0.13 meV per atom in nine of ten, but about one magnetic run in fifty ended in another state."}, "notes": ["A learned potential took the relaxation's first steps, and DFT finished it. No distortion of lower symmetry was looked for, except any that an order of spins or orbitals brings, so the crystal may be unstable against one.", "The values with spin–orbit coupling rest on a further run, with no atom moved and the spins started along c. All the others leave it out.", "The hull is built from a list of measured and predicted phases of these elements, in the same method. Most of those were relaxed by a learned potential and then loosely by DFT, which in a few left the potential's cell as it was.", "In our tests the cohesive energies of 22 transition metals missed by 0.4 eV per atom on average, and a compound carries its elements' errors in proportion.", "The states at the Fermi level are averaged over about 0.1 eV.", "A label such as Ir1 counts that element's sites, in the structure's order.", "The formation energy is relative to antiferromagnetic δ-Mn (lower in r²SCAN than its usual form), fcc Rh and fcc Ir.", "Our list of phases has no other structure of this formula, so none was compared.", "r²SCAN can give a metal moments that are too large, or that the real one lacks, and can choose the wrong order."], "structure": {"cell": {"a": 3.822, "c": 11.48}, "sites": [["Mn", "2g", 0, 0, 0.3335], ["Rh", "1a", 0, 0, 0], ["Ir", "1c", 0.5, 0.5, 0], ["Ir", "2e", 0, 0.5, 0.5], ["Ir", "2h", 0.5, 0.5, 0.3341], ["Ir", "4i", 0, 0.5, 0.1668]], "relaxed_in": "r²SCAN", "before_relaxation": {"source": "a calculated one from the Alexandria database", "space_group": "P4/mmm", "cell": {"a": 3.838, "c": 11.504}, "sites": [["Mn", "2g", 0, 0, 0.3343], ["Rh", "1a", 0, 0, 0], ["Ir", "1c", 0.5, 0.5, 0], ["Ir", "2e", 0, 0.5, 0.5], ["Ir", "2h", 0.5, 0.5, 0.3342], ["Ir", "4i", 0, 0.5, 0.1699]]}}, "values": {"formation_energy_eV_per_atom": -0.156, "energy_above_hull_meV_per_atom": 23, "cohesive_energy_eV_per_atom": 6.49, "band_gap_eV": 0.0, "states_at_fermi_level_per_eV_per_atom": 0.88, "unenhanced_sommerfeld_coefficient_mJ_per_K2_per_mol_of_atoms": 2.06, "density_g_per_cm3": 19.24, "volume_Å3_per_atom": 13.97, "magnetic_order": "antiferromagnetic", "kind_of_order_is_decided_in_this_method": true, "net_moment_μB_per_formula_unit": 0.0, "formation_energy_with_spin_orbit_eV_per_atom": -0.165, "band_gap_with_spin_orbit_eV": 0.0, "states_at_fermi_level_with_spin_orbit_per_eV_per_atom": 0.88, "dimensions_of_bonding": 3, "is_polar": false, "nearest_neighbours_Å": {"Ir–Ir": 2.7, "Mn–Ir": 2.7, "Rh–Ir": 2.7}, "neighbours": {"Mn": "12 Ir at 2.70 Å [cuboctahedron]", "Rh": "12 Ir (4 at 2.70 and 8 at 2.71 Å) [cuboctahedron]", "Ir1": "4 Rh at 2.70 Å and 8 Ir at 2.71 Å [cuboctahedron]", "Ir2": "8 Ir at 2.70 Å and 4 Mn at 2.70 Å [cuboctahedron]", "Ir3": "8 Ir (4 at 2.70 and 4 at 2.71 Å) and 4 Mn at 2.70 Å [cuboctahedron]", "Ir4": "8 Ir (4 at 2.70 and 4 at 2.71 Å), 2 Mn at 2.70 Å and 2 Rh at 2.71 Å [cuboctahedron]"}, "shortest_distances_of_other_pairs_Å": {"Mn–Mn": 3.82, "Rh–Rh": 3.82, "Mn–Rh": 3.83}, "lowest_mixture_of_other_formulas": [{"formula": "MnIr7", "space_group": "Fm-3m", "share_of_atoms": 0.722, "formation_energy_eV_per_atom": -0.144, "structure_is_from": "Alexandria"}, {"formula": "MnIr", "space_group": "P4/mmm", "share_of_atoms": 0.153, "formation_energy_eV_per_atom": -0.471, "structure_is_by_analogy": true}, {"formula": "Rh2Ir", "space_group": "Immm", "share_of_atoms": 0.125, "formation_energy_eV_per_atom": -0.025, "structure_is_from": "Alexandria"}], "energy_above_that_mixture_meV_per_atom": 23}, "run_times": {"relaxation_and_ground_state": ["The learned potential PET-OMat, first guess at the structure, which DFT may not use (12 atoms): 9 s on 4 vCPUs (AMD EPYC).", "r²SCAN single point, 2 runs (12 atoms, spin-polarised): 19 s (50 k-points) and 75 s (256 k-points, light settings) on 4 vCPUs (AMD EPYC).", "r²SCAN relaxation, 4 runs (12 atoms, spin-polarised): from 16 s (256 k-points, 5 steps) to 32 s (486 k-points, 4 steps) on 16 vCPUs, summing to 93 s.", "r²SCAN single point, 2 runs (12 atoms, 256 k-points, spin-polarised, light settings): 20 to 26 s each on 4 vCPUs (AMD EPYC).", "r²SCAN single point, 12 runs (spin-polarised): from 13 s (12 atoms, 486 k-points) to 52 s (24 atoms, 128 k-points, light settings) on 16 vCPUs, summing to 4.3 min.", "r²SCAN single point with band energies (12 atoms, 486 k-points, bands at 126 k-points, spin-polarised): 32 s on 16 vCPUs (AMD EPYC).", "r²SCAN single point with density of states (12 atoms, 128 k-points, 1,024-point k-mesh for the density of states, spin-polarised): 19 s on 16 vCPUs (AMD EPYC).", "r²SCAN+SOC single point with density of states (12 atoms, 128 k-points, 1,024-point k-mesh for the density of states): 40 s on 16 vCPUs (AMD EPYC).", "Together these used 2.1 vCPU-hours."]}}